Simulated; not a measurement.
{"formula": "Ba2GeS4", "space_group": "Pnma", "property": "point defect", "of": {"defect": "La on Ba's site", "site": ["Ba", "4c", 0.0186, 0.25, 0.1704]}, "method": {"name": "r²SCAN+rVV10 supercell at one k-point, searched from several starting structures in PBEsol, corrected for its size, and set against HSE06's band edges", "program": "VASP 6.6.1, with our DFT code for the band edges and the permittivity, and pydefect 0.10.1 for the correction"}, "notes": ["Charges from +1 to −1 were calculated, in a supercell of 56 atoms whose images lie 11.3 Å apart. There, at one mean-value k-point, away from Γ, VASP relaxed 13 defect structures with PBEsol, and then, with r²SCAN+rVV10, the best at each charge that the defect held. A relaxation stops, often at its first step in the second functional, once it is predicted to gain under 4 meV more in the first or 8 meV in the second, and that gain is counted. One that runs out of steps may have up to 50 meV left. The size correction (after Kumagai and Oba) uses a static permittivity of 13 to 21 by axis. Of two sites it is on the one that is lowest at a charge of +1, by 0.12 eV in PBEsol. Its other charges were started only there, and on another site its levels may differ.", "Only the nearest neighbours are listed, so longer bonds may be left out.", "The remaining notes are on the crystal's structure and ground state.", "A real form can lie above another if it is made at high pressure or temperature. DFT can also misrank two forms, as r²SCAN puts rutile above anatase, and hcp Co above bcc.", "The gap in r²SCAN+rVV10 is typically 20 to 30% too narrow, by our tests."], "caution": "Some of these results are doubtful; see the notes after them.", "structure": {"cell": {"a": 8.963, "b": 6.831, "c": 12.279}, "sites": [["Ba", "4c", 0.0186, 0.25, 0.1704], ["Ba", "4c", 0.3738, 0.25, 0.9179], ["Ge", "4c", 0.2725, 0.25, 0.5754], ["S", "4c", 0.0161, 0.25, 0.9048], ["S", "4c", 0.1877, 0.25, 0.4062], ["S", "8d", 0.1743, 0.5131, 0.6471]], "relaxed_in": "r²SCAN+rVV10", "starting_structure": "a measured one from the Crystallography Open Database"}, "values": {"stable_charges": null, "transition_levels": null, "formation_energy_with_fermi_level_at_valence_band_top_eV": null, "formation_energy_with_fermi_level_in_mid_gap_eV": null}, "ground_state": {"method": "r²SCAN+rVV10", "program": "our DFT code", "energy_above_hull_meV_per_atom": 15, "magnetic_order": "none"}, "notes_on_the_results": {"notes": ["The perfect crystal gains by a distortion that a defect or a carrier set off in another calculation, so it is probably unstable at 0 K, and these numbers are for the undistorted form.", "The band edges are HSE06's, by our DFT code, 3.4 eV apart. Aligned by the mean electrostatic potential, HSE06's valence-band top lies 0.38 eV below r²SCAN+rVV10's, and its conduction-band bottom 0.23 eV above r²SCAN+rVV10's, whose gap is 2.76 eV with the supercell's settings. Unless it is said below, a deep level stays put while those edges move, so its depth changes by that edge's shift.", "The defect's levels aren't settled, since at a charge of −1 the whole cell rearranged. Started from the same rearrangement, the perfect supercell gains nothing that matters in PBEsol, so the rearrangement is the defect's own, and reaches too far for this cell.", "The study goes on without counting those runs of the defect, so none of the numbers below is settled. As the Fermi level rises through the gap, the defect's charge goes from +1 to 0, then −1. (+1/0) lies 2.64 eV above the valence-band top and 0.72 eV below the conduction-band bottom: its electron traps itself on and around one Ge (one with 4 S neighbours). That comes from the closed shell's own orbital, counted from the band edge, which avoids the self-interaction that spreads such a carrier. This level moves with that edge, so HSE06's shift is no part of its depth. In our tests an electron that spreads this far over its neighbours came out up to 1 eV deeper than in HSE06, where that charge often wasn't stable. (0/−1) isn't settled: it comes out 2.90 eV above the valence-band top and 0.46 eV below the conduction-band bottom, but would move towards the trapped electron's level by as much as that one is too deep. The crossing (+1/−1) doesn't depend on that, and lies 2.77 eV above the valence-band top. A missing state could only deepen the donor level.", "At a charge of +1, it has 8 S at 2.92 to 3.19 Å and 1 Ge at 3.72 Å, where Ba had 9 S at 3.11 to 3.55 Å and 1 Ge at 3.74 Å (of which 1 S is now 4.28 Å away), and one S atom has moved 1.0 Å off its site. At a charge of −1, it has 8 S at 2.66 to 3.39 Å, where Ba had 9 S at 3.11 to 3.55 Å and 1 Ge at 3.74 Å (of which 1 Ge is now 4.07 Å away and 1 S is now 4.16 Å away), and 2 S atoms have moved 0.8 to 0.9 Å off their sites. At a charge of 0 the defect has the trapped electron. 31% of its orbital is on one Ge, with 48% in all on three S nearby. The Ge's 4 bonds to S, of 2.18 to 2.23 Å, lengthen by between 0.06 and 0.18 Å. The Ge moves 0.19 Å relative to those neighbours.", "Formation energy, not settled: 0.18 eV with the Fermi level in mid-gap (−1.51 eV at the valence-band top and 0.67 eV at the conduction-band bottom), under the conditions of growth that favour the defect most, with chemical potentials, counted from the elements at 0 K, of −5.16 eV for La and −4.44 eV for Ba, in equilibrium with elemental Ge, solid La₂S₃ from the Materials Project and solid BaLa₂Ge₂S₈ (structure by analogy). Where the energy is below zero, the defect would form until it had moved the Fermi level.", "At a charge of 0 the defect can capture a hole from the valence-band top, which frees 2.64 eV. Its luminescence isn't settled, since its levels aren't, so these numbers are only for information. The atoms then move, by 7.3 amu^½ Å in mass-weighted distance, and give 1.11 eV to phonons, so the emission peaks at 1.53 eV. Of that relaxation, 0.21 eV is the correction for the cell's size, mostly for the ions' polarisation beyond it. The motion and its forces are only those within the cell. By the forces that set off that motion, the phonons' mean energy is 32 meV, and so the Huang–Rhys factor is 35. That makes the band 0.44 eV wide at half its height in the cold, and 0.60 eV at 300 K. The two states' parabolas cross 0.52 eV up, which is the classical barrier to capture without light. Any error in HSE06's gap passes into these energies.", "At a charge of −1 at least one starting structure didn't settle, or rearranged the whole cell, and is left out. Where La has a partly filled d or f shell, its levels are less sure, since r²SCAN misplaces such a shell.", "These further numbers aren't settled. Another state at a charge of −1 isn't counted, since the whole cell rearranged. If it is counted, then by r²SCAN+rVV10's own states, at +1, 0 and −1, without the trapped one, (+1/−1) lies 0.70 eV below the conduction-band bottom.", "The remaining notes are on the crystal's structure and ground state.", "The crystal lies 15 meV per atom above another structure of this formula, one built by analogy with a form of Sr₂GeS₄, in space group P2_1/m."], "on_the_method": {"known_error": "Twenty donors' levels were 0.15 eV from measured ones on average, but the seven deeper than 0.1 eV were 0.4 off and the worst 1.4; formation energies were 0.5 eV off for Schottky and Frenkel pairs, nearly all in halides, and a like calculation of neutral oxygen vacancies was 0.8 eV off."}}, "run_times": {"this_property": ["Our DFT code, r²SCAN single point (28 atoms, 18 k-points): 24 s on 4 vCPUs (AMD EPYC).", "Our DFT code, r²SCAN single point (28 atoms, 48 k-points): 8 s on 16 vCPUs (AMD EPYC).", "Our DFT code, r²SCAN single point with band energies, 2 runs (28 atoms, 18 k-points): 13 s (bands at 19 k-points) and 22 s (bands at 44 k-points) on 16 vCPUs (AMD EPYC).", "Our DFT code, HSE06 single point with band energies (28 atoms, 18 k-points, bands at 1 k-point): 3.6 min on 32 vCPUs (AMD EPYC).", "Our DFT code, r²SCAN single point with band energies (28 atoms, 32 k-points, bands at 4 k-points): 14 s on 16 vCPUs (AMD EPYC).", "Our DFT code, r²SCAN DFPT Γ-point phonons, permittivity and Born charges with their ground state (28 atoms, 24 k-points, further k-points of its own for the field's response): 3.8 min on 16 vCPUs (AMD EPYC).", "pydefect, finite-size charge corrections, 23 runs: 2 to 3 s each on 4 vCPUs (AMD EPYC), summing to 57 s.", "Its runs, timed or not, include those on the perfect crystal, and any on an element, but not those behind its hull of competing phases."]}}